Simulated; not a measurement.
{"series": "V on As's site in different crystals", "what_changes": "the host, in order of its band gap", "about": "These values are gathered from the members' own records, and the series may have further members that aren't given here. A pair of members is compared in the methods that have both. The methods disagree on it if two put it in opposite orders, each by more than any stated margin, and it's otherwise too close to tell if one is within that margin. Signs are counted likewise. A percentage is null where the mean size is within the margin. Agreement between methods doesn't show that they're right.", "quantities": [{"quantity": "the donor level, at which it stops being positive, in eV below the conduction-band bottom", "methods_and_checks": ["Each member is one guest atom in a supercell at one k-point, corrected for the cell's size, and usually by a larger cell in r²SCAN, which in narrow gaps has four. With VASP its structures were searched for in PBEsol and relaxed in r²SCAN, with rVV10 where that is named. The hybrids HSE06 and DD-RSH-CAM, in our DFT code, start mainly from those and from each other's, and r²SCAN's levels are set against HSE06's band edges, so the three aren't independent. Spin–orbit coupling is left out. Where an element has several sites, members may be on different ones. A value that isn't settled is left out, and the members' own records have further doubts. On 104 measured levels r²SCAN was 14% of the gap off on average, which passed our mark. It missed on 3d metals on a site and in Ge. On 105 measured levels HSE06 was 13% of the gap off on average, which passed our mark. It missed on 3d metals on a site, on interstitials and in Ge. On 98 measured levels DD-RSH-CAM was 16% of the gap off on average, which passed our mark. It missed on 3d metals on a site, on interstitials, in Ge, on single acceptors, on interstitial hydrogen and on 3d metals. The tests of the method as it's run here weren't blind: the calculation, and our rules for which values count, were refined after results on those cases had been seen, though nothing was fitted to them. In earlier blind tests against measurement, all three passed our mark on hydrogen and missed it on single donors, and r²SCAN passed it on 3d metals and missed it on single acceptors. A level in the gap is never negative, so the tally of signs says nothing here."], "members": [{"member": "As2Te3 (C2/m)", "note": "None was found in HSE06 and DD-RSH-CAM. None is counted, though there may be one, in r²SCAN+rVV10."}, {"member": "As2Se3 (C2/m)", "note": "None is counted, though there may be one, in HSE06 and DD-RSH-CAM.", "r²SCAN+rVV10": 0.85}, {"member": "As2Se3 (P2_1/c)", "r²SCAN+rVV10": 1.44, "HSE06": 1.78, "DD-RSH-CAM": 1.98}]}, {"quantity": "the acceptor level, at which it turns negative, in eV above the valence-band top", "methods_and_checks": ["Each member is one guest atom in a supercell at one k-point, corrected for the cell's size, and usually by a larger cell in r²SCAN, which in narrow gaps has four. With VASP its structures were searched for in PBEsol and relaxed in r²SCAN, with rVV10 where that is named. The hybrids HSE06 and DD-RSH-CAM, in our DFT code, start mainly from those and from each other's, and r²SCAN's levels are set against HSE06's band edges, so the three aren't independent. Spin–orbit coupling is left out. Where an element has several sites, members may be on different ones. A value that isn't settled is left out, and the members' own records have further doubts. On 104 measured levels r²SCAN was 14% of the gap off on average, which passed our mark. It missed on 3d metals on a site and in Ge. On 105 measured levels HSE06 was 13% of the gap off on average, which passed our mark. It missed on 3d metals on a site, on interstitials and in Ge. On 98 measured levels DD-RSH-CAM was 16% of the gap off on average, which passed our mark. It missed on 3d metals on a site, on interstitials, in Ge, on single acceptors, on interstitial hydrogen and on 3d metals. The tests of the method as it's run here weren't blind: the calculation, and our rules for which values count, were refined after results on those cases had been seen, though nothing was fitted to them. In earlier blind tests against measurement, all three passed our mark on hydrogen and missed it on single donors, and r²SCAN passed it on 3d metals and missed it on single acceptors. A level in the gap is never negative, so the tally of signs says nothing here."], "members": [{"member": "As2Te3 (C2/m)", "r²SCAN+rVV10": 0.47, "HSE06": 0.37, "DD-RSH-CAM": 0.15}, {"member": "As2Se3 (C2/m)", "r²SCAN+rVV10": 0.8, "HSE06": 0.74, "DD-RSH-CAM": 0.57}, {"member": "As2Se3 (P2_1/c)", "r²SCAN+rVV10": 1.35, "HSE06": 1.29, "DD-RSH-CAM": 1.07}], "agreement": {"margin": 0.05, "all methods": {"on_each_member's_sign": {"agree": 3, "disagree": 0}, "on_each_pair's_order": {"agree": 3, "disagree": 0}}, "HSE06 against r²SCAN+rVV10": {"on_each_member's_sign": {"agree": 3, "disagree": 0}, "on_each_pair's_order": {"agree": 3, "disagree": 0}, "mean_difference": -0.0733, "mean_absolute_difference_as_percent_of_the_mean_size": 8.4, "mean_absolute_difference_in_changes_between_members_as_percent_of_their_mean_size": 4.5}, "DD-RSH-CAM against r²SCAN+rVV10": {"on_each_member's_sign": {"agree": 3, "disagree": 0}, "on_each_pair's_order": {"agree": 3, "disagree": 0}, "mean_difference": -0.277, "mean_absolute_difference_as_percent_of_the_mean_size": 31.7, "mean_absolute_difference_in_changes_between_members_as_percent_of_their_mean_size": 10.2}}}, {"quantity": "formation energy from the elements at 0 K, with the Fermi level in mid-gap, in eV", "methods_and_checks": ["The guest comes from its element at 0 K, and any atom that it replaces returns to its own, so no compound limits their chemical potentials. The Fermi level is in the middle of HSE06's gap, and each method has its own lowest charge there. The elements have r²SCAN's structures and magnetic orders in each method, but for weak moments and moves worth under 0.05 eV, and any change that r²SCAN found in a larger supercell is added in each. Unless it's noted otherwise, the r²SCAN and rev-vdW-DF2 values are VASP's, shifted by our DFT code's difference from it on single points in r²SCAN. The HSE06 value comes from the same code and supercells as its levels, with no dispersion forces. The rev-vdW-DF2 value comes from single points in VASP on r²SCAN's structures and spins, at each charge within 0.5 eV of the lowest in r²SCAN. HSE06's and rev-vdW-DF2's formation energies haven't been checked against measurements."], "members": [{"member": "As2Te3 (C2/m)", "note": "HSE06's value rests on elemental V, and a hybrid is poorly suited to a metal with partly filled d bands.", "r²SCAN+rVV10": -1.32, "HSE06": -2.08, "rev-vdW-DF2": -0.56}, {"member": "As2Se3 (C2/m)", "note": "HSE06's value rests on elemental V, and a hybrid is poorly suited to a metal with partly filled d bands.", "r²SCAN+rVV10": -2.22, "HSE06": -3.02, "rev-vdW-DF2": -1.26}, {"member": "As2Se3 (P2_1/c)", "note": "HSE06's value rests on elemental V, and a hybrid is poorly suited to a metal with partly filled d bands.", "r²SCAN+rVV10": -0.84, "HSE06": -1.5, "rev-vdW-DF2": -0.19}], "agreement": {"margin": 0.1, "all methods": {"on_each_member's_sign": {"agree": 3, "disagree": 0}, "on_each_pair's_order": {"agree": 3, "disagree": 0}}, "HSE06 against r²SCAN+rVV10": {"on_each_member's_sign": {"agree": 3, "disagree": 0}, "on_each_pair's_order": {"agree": 3, "disagree": 0}, "mean_difference": -0.74, "mean_absolute_difference_as_percent_of_the_mean_size": 50.7, "mean_absolute_difference_in_changes_between_members_as_percent_of_their_mean_size": 10.1}, "rev-vdW-DF2 against r²SCAN+rVV10": {"on_each_member's_sign": {"agree": 3, "disagree": 0}, "on_each_pair's_order": {"agree": 3, "disagree": 0}, "mean_difference": 0.79, "mean_absolute_difference_as_percent_of_the_mean_size": 54.1, "mean_absolute_difference_in_changes_between_members_as_percent_of_their_mean_size": 22.5}}}]}